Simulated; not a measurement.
{"formula": "Sr4Ir", "space_group": "Cmce", "property": "orbital make-up of the electronic states", "method": {"name": "r²SCAN+rVV10, with Löwdin's projections of the states", "program": "our DFT code", "known_error": "In our tests on 61 crystals, our DFT code and VASP agreed within 0.05 eV on a centre and 1 point on a share nine times in ten, but another choice of orbitals often changes a share by 10 to 60% of itself, and typically moves a centre by 0.1 eV, or by 0.3 for an early metal's d and 0.7 for a metal's p."}, "notes": ["Our DFT code projects the states on free atoms' orbitals, made orthogonal by Löwdin's method, and our own script averages over energy, so counts and shares are approximate.", "The values leave out spin–orbit coupling."], "caution": "Some of these results are doubtful; see the notes after them.", "values": {"filled_shells": null, "shares_at_the_fermi_level_percent": null}, "structure": {"cell": {"a": 8.424, "b": 14.85, "c": 7.039}, "sites": [["Sr", "8e", 0.25, 0.0759, 0.25], ["Sr", "8f", 0, 0.1619, 0.7788], ["Ir", "4a", 0, 0, 0]], "relaxed_in": "r²SCAN+rVV10", "starting_structure": "a calculated one from the Alexandria database"}, "ground_state": {"method": "r²SCAN+rVV10", "program": "our DFT code", "energy_above_hull_meV_per_atom": 32, "magnetic_order": "ferromagnetic", "kind_of_order_is_decided_in_this_method": false}, "notes_on_the_results": {"notes": ["A run for this analysis departs from the ground state's: a moment differs by 0.17 μB. So one of the two isn't converged, or they are in different states. For that reason its figures, which follow, don't count as the crystal's values. Filled states per atom, of the shells that this analysis covers, with their centre, and in brackets their mean energies around the 10% and the 90% mark: Ir 5d, 9.0 electrons at −1.64 eV (−1.88 to −1.22). Energies are from the Fermi level, and states are counted down to −12 eV. A shell may have gaps between its marks, and a little weight in a distant band can pull either one far out.", "A run for this analysis departs from the ground state's: a moment differs by 0.17 μB. So one of the two isn't converged, or they are in different states. For that reason its figures, which follow, don't count as the crystal's values. States at the Fermi level, per eV and per atom of each element: Sr 4d 0.484 and Ir 5d 0.132. So the states there are 70% Sr 4d, 5% Ir 5d and 26% in other orbitals. The d shell of Sr is wide enough to take in part of its neighbours' states, so its share can be too high. All the states, of both spins, per eV and atom: 0.556 at the Fermi level. Below it they average 0.792 over 0.3 eV and 0.844 over 1.5 eV, and above it 0.496 and 0.900. Within 1.5 eV of the Fermi level, and averaged over about 0.1 eV, that density is highest (2.15) at the lower end of that range. It is lowest (0.38) at −0.85 eV.", "The remaining notes are on the crystal's structure and ground state.", "Another structure of this formula, one built by analogy with a form of Eu₄Ir, in space group I4_1/amd, lies 21 meV per atom below the crystal.", "The magnetic order is undecided, since no order with opposed spins was tried. DFT often gives a metal weak moments that the real one lacks, so this one's may not be real.", "The moments vanish in a run with spin–orbit coupling, so the magnetic order that is given may exist only without it."]}, "run_times": {"this_property": ["Our DFT code, r²SCAN+rVV10 single point with density of states, 4 runs (10 atoms, 810-point k-mesh for the density of states, spin-polarised): from 2.0 min (5×5×5 k-mesh) to 3.5 min (8×8×8 k-mesh) on 16 vCPUs (AMD EPYC), summing to 11 min.", "Of these, the runs added for the analysis of the shells (methods run: r²SCAN+rVV10) used 91 vCPU-minutes.", "Of these, the runs added for the analysis of the Fermi level (methods run: r²SCAN+rVV10) used 88 vCPU-minutes.", "A calculation may also rest on runs that weren't added for it."]}}